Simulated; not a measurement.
{"formula": "SrMgSn(PO4)2", "space_group": "P-1", "property": "effective masses", "method": {"name": "r²SCAN without spin–orbit coupling or phonons, as the bare bands' conductivity masses, averaged over each edge's carriers at 300 K", "program": "The DFT code and BoltzTraP2 26.3.1", "known_error": "In our tests against HSE06 with spin–orbit coupling, r²SCAN's mean masses were 8% off for the electrons of 12 semiconductors and 13% off for the holes of nine, which were mostly too light."}, "notes": ["A carrier's mass is the harmonic mean over directions.", "The distance to the next band is the least at one k-point, among the states within 0.1 eV of the edge.", "Values are capped at 50 mₑ. A heavier mass is only rough, and the interpolation's noise can make it far too light.", "Coordinates of k are in the reciprocal axes of the conventional cell.", "The remaining notes are on the crystal's structure and ground state.", "The gap in r²SCAN is typically 20 to 30% too narrow, by our tests."], "caution": "The crystal's structure or ground state is in some doubt; see the notes after the results.", "structure": {"cell": {"a": 5.392, "b": 8.338, "c": 10.251, "alpha": 119.42, "beta": 107.34, "gamma": 87.21}, "sites": [["Sr", "2i", 0.107, 0.2461, 0.5052], ["Mg", "2i", 0.3831, 0.19, 0.8863], ["Sn", "2i", -0.0181, 0.716, 0.878], ["P", "2i", 0.1814, 0.7302, 0.246], ["P", "2i", 0.4484, 0.754, 0.7361], ["O", "2i", 0.0513, 0.2975, 0.8994], ["O", "2i", 0.1625, 0.9044, 0.3923], ["O", "2i", 0.1404, 0.567, 0.2745], ["O", "2i", 0.312, 0.2564, 0.3198], ["O", "2i", 0.3124, 0.9256, 0.7532], ["O", "2i", 0.2394, 0.5892, 0.6327], ["O", "2i", 0.4424, 0.7242, 0.2132], ["O", "2i", 0.5859, 0.7683, 0.9012]], "relaxed_in": "r²SCAN", "starting_structure": "a calculated one from the Materials Project"}, "values": {"electron_mass_mₑ": 2.3, "electron_masses_by_direction_mₑ": {"at 5° from a": 0.88, "at 8° from b": 8.7, "at 7° from the normal to the ab plane": 28}, "electron_density_of_states_mass_mₑ": 3.8, "effective_density_of_conduction_states_at_300_K_per_cm3": 1.9e+20, "conduction_bottom_at": "zone-boundary point k = (0.5, 0.5, −0.5)", "distance_to_the_next_conduction_band_eV": 0.65, "hole_mass_mₑ": 2.8, "hole_masses_by_direction_mₑ": {"along a": 0.94, "at 11° from b": "over 50", "at 11° from the normal to the ab plane": "over 50"}, "hole_density_of_states_mass_mₑ": 6.5, "effective_density_of_valence_states_at_300_K_per_cm3": 4.1e+20, "valence_top_at": "zone-boundary point k = (0.5, 0.5, −0.5)", "distance_to_the_next_valence_band_eV": 0.25}, "ground_state": {"method": "r²SCAN", "program": "dft", "energy_above_hull_meV_per_atom": 46, "magnetic_order": "none"}, "notes_on_the_results": {"notes": ["Holes, whose edge lies at the zone-boundary point k = (0.5, 0.5, −0.5): 0.94 mₑ along a, 65 at 11° from b and 190 at 11° from the normal to the ab plane, with a harmonic mean of 2.78. Their density-of-states mass, with all bands and valleys, is 6.46 mₑ. At the edge's own wavevector, the next band lies 0.33 eV lower. Among the states within 0.1 eV of the edge, that vertical distance falls to about 0.25 eV.", "The remaining notes are on the crystal's structure and ground state.", "The crystal's relaxation moved far from the starting structure."]}, "run_times": {"this_property": ["r²SCAN single point with band energies, 5 runs (26 atoms, 36 k-points): from 19 s (bands at 82 k-points) to 65 s (bands at 320 k-points) on 16 vCPUs (Intel Xeon), summing to 3.5 min.", "BoltzTraP2, band interpolation and Boltzmann transport (26 atoms, 3 bands, 611 irreducible k-points): 16 s on 4 vCPUs (Intel Xeon).", "Together these used 57 vCPU-minutes."]}}